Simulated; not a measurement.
{"formula": "Pt3Si", "space_group": "C2/m", "property": "vacancy", "of": {"defect": "Si vacancy", "charge": 0}, "method": {"name": "r²SCAN supercell, relaxed in a fixed cell", "program": "dft", "known_error": "In 25 pure metals the vacancy's energy was 0.3 eV from the measured one on average and up to 1.1 eV off; no alloy or metallic compound was checked, and of magnetic compounds only two oxides, whose O vacancies were 0.3 and 0.9 eV too high."}, "notes": ["It is in a supercell of 48 atoms that repeats every 9.5 Å.", "In the compound the chemical potential of Si is at most its element's, and wherever it is lower, the vacancy costs less by as much.", "The values leave out spin–orbit coupling."], "caution": "Some of these results are doubtful; see the notes after them.", "values": {"formation_energy_with_its_atom_put_in_its_element_eV": 2.56, "the_same_with_no_atom_moved_eV": 2.82, "element_as": "Si (space group Fd-3m)", "change_of_net_moment_muB": 0.0}, "structure": {"cell": {"a": 7.685, "b": 7.859, "c": 5.39, "beta": 132.98}, "sites": [["Pt", "4g", 0, 0.1827, 0], ["Pt", "4h", 0, 0.2741, 0.5], ["Pt", "4i", 0.2848, 0, 0.6418], ["Si", "4i", 0.2879, 0, 0.0794]], "relaxed_in": "r²SCAN", "starting_structure": "a calculated one from the Materials Project"}, "ground_state": {"method": "r²SCAN", "program": "dft", "energy_above_hull_meV_per_atom": 72, "magnetic_order": "none"}, "notes_on_the_results": {"notes": ["The energy with no atom moved is rough, since it adds the gain by relaxing as found on the relaxation's coarser k-points.", "Relaxing moves the nearest atoms: 6 Pt by between 0.10 Å inwards and 0.14 Å outwards.", "The final run's finer k-points raised the vacancy's energy by 0.10 eV, which is included. A learned potential (PET-OMat) gave DFT its first guess. It also pushed the atoms around this vacancy to look for other minima, and the lowest that it reached in that way led DFT to a higher form. Also relaxed: the same site from a pushed guess, 0.74 eV higher (its largest move is Pt's 1.71 Å and its shortest new contact is Pt–Pt at 2.74 Å). That comparison is only on the relaxation's coarser k-points."]}, "run_times": {"this_property": ["The learned potential PET-OMat, relaxations of a supercell with a vacancy (47 atoms, 1 defect position): 19 s on 16 vCPUs (Intel Xeon).", "r²SCAN relaxation in a fixed cell, 3 runs (3×3×3 k-mesh): from 46 s (47 atoms, 5 steps) to 82 s (48 atoms, 4 steps) on 16 vCPUs (AMD EPYC), summing to 3.4 min.", "r²SCAN single point, 7 runs: from 18 s (8 atoms, 1,296 k-points) to 4.3 min (47 atoms, 216 k-points) on 16 vCPUs (AMD EPYC), summing to 13 min.", "r²SCAN single point (8 atoms, 162 k-points): 13 s on 4 vCPUs (AMD EPYC).", "Together these used 4.4 vCPU-hours.", "Its runs, timed or not, include those on the perfect crystal, but not any shared ones behind its element's energy."]}}